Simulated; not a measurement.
{"formula": "Y3Rh3Ga8", "space_group": "Immm", "property": "surface energy and work function", "of": {"face": "(0 1 1)", "terminations": ["Ga, with Rh at 0.88 Å beneath it as cut", "Ga, with Y at 0.30 Å beneath it as cut"]}, "method": {"name": "r²SCAN on a slab", "program": "dft", "known_error": "In our r²SCAN tests, work functions were 0.2 eV too low on average and up to 0.7 (37 faces of 16 crystals), and five elements' mean surface energies within 21% of measurement; compounds' are untested."}, "notes": ["The surface stress is rough: in our test on one face of a metal, it went from 0.8 to 1.9 N/m with the mesh and the thickness.", "The cut breaks 18.3 Y–Ga (3.12 to 3.22 Å), 12.2 Ga–Ga (2.55 to 2.69 Å), 6.1 Y–Rh (3.40 Å) and 3.1 Rh–Ga (2.53 Å) bonds per nm², for the two new faces together.", "The slab's two sides differ, so its energy and stress are their means, and any pair of numbers is in the order of the terminations.", "The slab is bare and stoichiometric. A learned potential (PET-OMat) chose its cut and starting positions, from which r²SCAN relaxed it, with its middle held. A reconstruction may have been missed, and no other thickness was tried."], "structure": {"cell": {"a": 4.171, "b": 9.724, "c": 12.303}, "sites": [["Y", "2a", 0, 0, 0], ["Y", "4i", 0, 0, 0.3285], ["Rh", "2d", 0.5, 0, 0.5], ["Rh", "4h", 0, 0.2236, 0.5], ["Ga", "8l", 0, 0.2832, 0.122], ["Ga", "8l", 0, 0.3688, 0.3297]], "relaxed_in": "r²SCAN", "starting_structure": "a calculated one from the Materials Project", "slab": {"atoms": 28, "thickness_A": 15.3, "surface_cell": {"a": 4.17, "b": 8.11, "gamma": 75.1}}}, "values": {"mean_surface_energy_J_per_m2": 1.38, "work_function_eV": [4.34, 4.16], "mean_tensile_surface_stress_averaged_over_directions_N_per_m": 0.9, "outer_atoms_move_out_from_slab_middle_A": [{"Ga": -0.04}, {"Ga": 0.04}]}, "ground_state": {"method": "r²SCAN", "program": "dft", "energy_above_hull_meV_per_atom": 43, "magnetic_order": "none"}, "notes_on_the_results": {"notes": ["Another cut of this face gives 1.41 J/m², as the mean of its two sides."]}, "run_times": {"this_property": ["The learned potential PET-OMat, first guess at the structure, which DFT may not use (14 atoms): 10 s on 4 vCPUs (AMD EPYC).", "The learned potential PET-OMat, screening and relaxations of candidate slabs, 3 runs (at most 112 atoms): from 46 s (1 face) to 6.3 min (14 faces) on 16 vCPUs, summing to 7.9 min.", "r²SCAN relaxation in a fixed cell (28 atoms, 36 k-points, cell with vacuum, 7 steps): 98 s on 4 vCPUs (Intel Xeon 6975P-C).", "r²SCAN single point, 3 runs: from 75 s (28 atoms, 78 k-points, cell with vacuum) to 4.1 min (14 atoms, 819 k-points) on 4 vCPUs, summing to 7.4 min.", "r²SCAN relaxation in a fixed cell, 3 runs (cell with vacuum): from 66 s (70 atoms, 12 k-points, 5 steps) to 3.6 min (56 atoms, 25 k-points, 6 steps) on 16 vCPUs (AMD EPYC), summing to 6.1 min.", "r²SCAN single point, 5 runs: from 64 s (70 atoms, 30 k-points, cell with vacuum) to 2.8 min (56 atoms, 49 k-points, cell with vacuum) on 16 vCPUs (AMD EPYC), summing to 8.4 min.", "Together these used 6.6 vCPU-hours.", "These runs were for 4 cuts of its faces together."]}}